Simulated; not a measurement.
{"formula": "MnPdGe", "space_group": "P-62m", "property": "vacancy", "of": {"defect": "Ge vacancy", "site": ["Ge", "1a", 0, 0, 0], "charge": 0}, "method": {"name": "r²SCAN supercell, relaxed in a fixed cell", "program": "dft", "known_error": "In 25 pure metals the vacancy's energy was 0.3 eV from the measured one on average and up to 1.1 eV off; no alloy or metallic compound was checked, and of magnetic compounds only two oxides, whose O vacancies were 0.3 and 0.9 eV too high."}, "notes": ["It is in a ferromagnetic supercell of 54 atoms that repeats every 9.9 Å.", "In the compound the chemical potential of Ge is at most its element's, and wherever it is lower, the vacancy costs less by as much.", "An element's sites are numbered in the order in which the structure lists them.", "The remaining notes are on the crystal's structure and ground state.", "r²SCAN can give a metal moments that are too large, or that the real one lacks, and can choose the wrong order.", "r²SCAN's large moments on Mn made several metals' volumes over 5% too large in our tests."], "structure": {"cell": {"a": 6.617, "c": 3.653}, "sites": [["Mn", "3f", 0.4112, 0, 0], ["Pd", "3g", 0.7396, 0, 0.5], ["Ge", "1a", 0, 0, 0], ["Ge", "2d", "1/3", "2/3", 0.5]], "relaxed_in": "r²SCAN", "starting_structure": "a measured one from the Crystallography Open Database"}, "values": {"formation_energy_with_its_atom_put_in_its_element_eV": 0.7, "the_same_with_no_atom_moved_eV": 1.18, "element_as": "Ge (space group Fd-3m)", "change_of_net_moment_muB": 1.5}, "ground_state": {"method": "r²SCAN", "program": "dft", "energy_above_hull_meV_per_atom": 0, "magnetic_order": "ferromagnetic"}, "notes_on_the_results": {"notes": ["Of the sites that DFT relaxed, the cheapest is Ge1.", "Relaxing moves the nearest atoms: 6 Pd by 0.23 Å inwards; 3 Mn by 0.04 Å inwards. The distances that shorten by 0.4 Å or more, to under 3.6 Å, are 3 Pd–Pd from 3.65 to 3.10 Å.", "A learned potential (PET-OMat) gave DFT its first guesses, and found no other low minimum by pushing the atoms around this vacancy. Also relaxed: Ge2 from its first guess, 0.70 eV higher (its largest move is Pd's 0.67 Å and its shortest new contact is Pd–Pd at 3.17 Å); Ge2 from the undistorted crystal, 0.79 eV higher (its largest move is Ge's 0.09 Å). That comparison is only on the relaxation's coarser k-points."]}, "run_times": {"this_property": ["The learned potential PET-OMat, relaxations of a supercell with a vacancy (53 atoms, 2 defect positions): 43 s on 16 vCPUs (Intel Xeon).", "r²SCAN relaxation in a fixed cell, 4 runs (3×3×3 k-mesh, spin-polarised): from 69 s (53 atoms, 5 steps) to 2.8 min (54 atoms, 5 steps) on 16 vCPUs, summing to 8.3 min.", "r²SCAN single point (9 atoms, 1,050 k-points, spin-polarised): 84 s on 16 vCPUs (AMD EPYC).", "r²SCAN single point (9 atoms, 162 k-points, spin-polarised): 16 s on 4 vCPUs (AMD EPYC).", "r²SCAN single point, 2 runs (53 atoms, 3×3×3 k-mesh, spin-polarised): 4.9 min each on 4 vCPUs (Intel Xeon Platinum 8488C).", "r²SCAN single point (53 atoms, 175 k-points, spin-polarised): 6.5 min on 16 vCPUs (Intel Xeon).", "Together these used 5.2 vCPU-hours.", "Its runs, timed or not, include those on the perfect crystal, but not any shared ones behind its element's energy."]}}